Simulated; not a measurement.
{"formula": "K4CaF6", "space_group": "R-3c", "property": "effective masses", "method": {"name": "r²SCAN without spin–orbit coupling or phonons, as the bare bands' conductivity masses, averaged over each edge's carriers at 300 K", "program": "The DFT code and BoltzTraP2 26.3.1", "known_error": "We have no test on bands as narrow as its holes', whose masses depend strongly on the functional, and whose real carriers often hop as small polarons, while in our tests the electrons' masses of 12 semiconductors were 8% off HSE06's."}, "notes": ["A carrier's mass is the harmonic mean over directions.", "The distance to the next band is the least at one k-point, among the states within 0.1 eV of the edge.", "The remaining notes are on the crystal's structure and ground state.", "The gap of a halide in r²SCAN is typically 25 to 35% too narrow, by our tests."], "values": {"electron_mass_mₑ": 0.59, "electron_masses_by_direction_mₑ": {"in the ab plane": 0.59, "along c": 0.61}, "electron_density_of_states_mass_mₑ": 0.59, "effective_density_of_conduction_states_at_300_K_per_cm3": 1.1e+19, "conduction_bottom_at": "Γ", "distance_to_the_next_conduction_band_eV": 1.75, "hole_mass_mₑ": 36, "hole_masses_by_direction_mₑ": {"in the ab plane": 34, "along c": 42}, "hole_density_of_states_mass_mₑ": 37, "effective_density_of_valence_states_at_300_K_per_cm3": 5.6e+21, "valence_top_at": "Γ", "distance_to_the_next_valence_band_eV": 0.0}, "structure": {"cell": {"a": 10.321, "c": 12.776}, "sites": [["K", "6a", 0, 0, 0.25], ["K", "18e", 0.3593, 0, 0.25], ["Ca", "6b", 0, 0, 0], ["F", "36f", 0.0271, 0.1871, 0.3974]], "relaxed_in": "r²SCAN", "starting_structure": "a calculated one from the Alexandria database"}, "ground_state": {"method": "r²SCAN", "program": "dft", "energy_above_hull_meV_per_atom": 29, "magnetic_order": "none"}, "notes_on_the_results": {"notes": ["Two bands meet at the valence top, to within 5 meV.", "The interpolation failed our checks on a uniform k-mesh of 128 points, so these masses are from one of 500, with any finer points near the band edges."]}, "run_times": {"this_property": ["r²SCAN single point with band energies, 10 runs (22 atoms, 32 k-points): from 8 s (bands at 23 k-points) to 55 s (bands at 320 k-points) on 16 vCPUs, summing to 3.2 min.", "r²SCAN single point with band energies (22 atoms, 32 k-points, bands at 1 k-point): 12 s on 4 vCPUs (Intel Xeon).", "BoltzTraP2, band interpolation and Boltzmann transport, 2 runs (22 atoms, 23 bands): 6 s (175 irreducible k-points) and 10 s (741 irreducible k-points) on 4 vCPUs (AMD EPYC).", "Together these used 53 vCPU-minutes."]}}